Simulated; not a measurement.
{"subject": "a clean grain boundary", "material": "Mo (bcc)", "boundary": "Σ17 (530)[001] symmetric tilt boundary", "method": "Plane-wave PAW DFT in our DFT code, at 0 K, without vibrations or spin–orbit coupling. The cell is a periodic bicrystal of 48 atoms, with two equivalent boundaries about 13 Å apart. r²SCAN relaxed its atoms (to 0.01 eV/Å, from a shaken start in place of the program's test for saddles) and its third vector, with the other two held at r²SCAN's bulk lattice. The boundary's energy is the bicrystal's excess over the perfect crystal, on the same k-points in the plane. The work of separation is the energy to part one boundary into two faces in the same repeat, so it has no plastic work and no larger reconstruction. The faces are as the cut leaves them, and may keep part of the boundary. r²SCAN relaxed the faces on a coarser mesh, and their energy is on the bicrystal's. The values in PBEsol and RPBE are single points on r²SCAN's structures, scaled evenly to each method's own bulk volume. The bicrystal's mesh has 112 k-points, a Gaussian smearing of 0.15 eV is extrapolated to none, and the smooth cutoff's middle is 450 eV in r²SCAN, 450 eV in PBEsol and 450 eV in RPBE. The search for lower electronic states was on for these energies.", "search": "Potentials only proposed the structures. 2,924 trials, many with annealing, varied the grains' slide and the boundary's number of atoms, in repeats of up to 3 coincidence cells. Most ran on the learned potential NEP89, and the learned potential PET-MAD ranked the best. The first two searches, which were independent, ended on the same energy. r²SCAN relaxed 3 candidates, and this is the lowest that ended soundly, or the simplest within 0.003 J/m² plus 0.7% of it. The cut is the weakest that the potential found among 29 flat and wavy ones.", "lab_check": "This sort missed its lab check, of clean boundaries in metals. The median of three of our higher-energy boundaries stood for a polycrystal. The energies were measured hot, and ours are at 0 K. Works of separation are unchecked.", "our_tests": "These are of samples from all our crystals. Of 62 boundaries searched again, about three times as long and from other seeds, 4 fell by 3 to 5% in energy and no other by over 1%. In 30, grains 1.7 times as thick changed the energy by 1.3% on average (at most 6.5%), and the excess volume by 0.03 Å (10% of its mean). Relaxing 13 again, with no symmetry and the program's own tolerances and test for saddles, left 12 within 0.5%, while one grain of the other transformed. On six, VASP's r²SCAN was within 3% of our DFT code's in the work of separation, and in the energy within 4%, or 0.003 J/m² for a twin of 0.02.", "geometry": {"relation": "The upper grain is the lower one turned by 180° about the boundary's normal.", "disorientation_deg": 28.1, "lower_grain's_directions": {"x": "[001]", "y": "[3-50]"}, "r²SCAN_lattice_constants_A": [3.151, 3.151, 3.151], "in_series": ["symmetric tilt about [001], at 61.9° (the tilt angle, which is 0° on (100))"]}, "boundary_energy_J_m2": {"r²SCAN": 2.053, "PBEsol": 1.99, "RPBE": 1.84}, "work_of_separation_J_m2": {"r²SCAN": 4.55, "PBEsol": 4.83, "RPBE": 3.92}, "agreement": "The methods agree on the sign of the boundary's energy, and span 10% of r²SCAN's value. The methods agree on the sign of the work of separation, and span 20% of r²SCAN's value.", "r²SCAN_form": {"about": "A bond joins atoms within 3.8 Å. An atom is disturbed if its nearest shells, of twelve or more atoms, lie, as a root mean square, over a tenth of the shortest bond from their places in either grain. A hole's radius is the distance from its middle to the nearest nucleus. Counts are for one boundary.", "excess_volume_A3_per_A2": 0.22, "repeat_in_coincidence_cells": 1, "repeat's_area_A2": 28.9, "the_boundary's_plane_is": "a glide plane", "disturbed_atoms_per_nm2": 34.6, "net_bonds_missing_per_nm2": 6.9, "bonds_cut_in_separation_per_nm2": 55.3, "shortest_distances_A": {"bicrystal": {"Mo–Mo": 2.45}, "bulk": {"Mo–Mo": 2.73}}, "roomiest_hole's_radius_A": {"bicrystal": 2.0, "bulk": 1.76}}, "r²SCAN_sites": {"about": "The 7 most disturbed of the boundary's unlike sites, and then the bulk's.", "columns": ["element", "height_over_the_boundary_A", "in_each_repeat", "bonds", "shortest_bond_A", "mean_bond_A", "voronoi_volume_A3", "bader_charge_e"], "rows": [["Mo", 0.52, 2, 13, 2.45, 2.92, 15.9, -0.08], ["Mo", 0.65, 2, 15, 2.68, 3.06, 17.6, 0.1], ["Mo", 1.61, 2, 13, 2.45, 2.89, 15.4, -0.06], ["Mo", 1.95, 2, 14, 2.64, 2.96, 16.7, 0.03], ["Mo", 2.58, 2, 13, 2.52, 2.88, 15.5, -0.03], ["Mo", 3.04, 2, 14, 2.66, 2.93, 16.2, 0.02], ["Mo", 3.65, 2, 14, 2.57, 2.92, 15.5, -0.01], ["Mo", "bulk", null, 14, 2.73, 2.91, 15.6, 0.0]]}, "r²SCAN_other_forms": [{"repeat_in_coincidence_cells": 1, "boundary_energy_J_m2": 2.155, "excess_volume_A3_per_A2": 0.24}], "r²SCAN_structure": {"about": "The relaxed bicrystal, in Cartesian Å. One boundary lies at z = 13.18, and the other at about 0.", "cell": [[3.151, 0.0, 0.0], [-1.575, 9.186, 0.0], [0.0, 0.0, 26.369]], "atoms": ["Mo 0.13 4.90 0.52", "Mo 1.66 7.11 0.65", "Mo 2.12 0.15 1.61", "Mo 0.50 2.29 1.95", "Mo 1.90 4.45 2.58", "Mo 0.33 6.64 3.04", "Mo -1.15 8.76 3.65", "Mo 1.99 1.78 4.17", "Mo 0.39 3.92 4.70", "Mo 1.96 6.08 5.23", "Mo 0.40 8.24 5.79", "Mo 0.40 1.22 6.32", "Mo 1.96 3.38 6.87", "Mo 0.39 5.54 7.39", "Mo -1.18 7.70 7.95", "Mo 1.97 0.67 8.49", "Mo 0.37 2.82 9.01", "Mo 1.94 5.02 9.54", "Mo 0.45 7.14 10.14", "Mo 0.47 0.15 10.60", "Mo 1.86 2.30 11.24", "Mo 0.25 4.44 11.58", "Mo -0.87 6.67 12.54", "Mo 0.65 8.88 12.66", "Mo 1.44 4.29 13.71", "Mo -0.08 2.08 13.83", "Mo -0.54 9.03 14.79", "Mo 1.08 6.89 15.13", "Mo -0.32 4.74 15.76", "Mo 1.24 2.54 16.22", "Mo 2.73 0.42 16.83", "Mo -0.42 7.41 17.36", "Mo 1.19 5.26 17.88", "Mo -0.39 3.10 18.42", "Mo 1.18 0.95 18.97", "Mo 1.18 7.97 19.50", "Mo -0.39 5.81 20.05", "Mo 1.18 3.64 20.58", "Mo 2.75 1.49 21.13", "Mo -0.40 8.52 21.67", "Mo 1.20 6.37 22.19", "Mo -0.36 4.17 22.72", "Mo 1.12 2.05 23.33", "Mo 1.11 9.04 23.79", "Mo -0.29 6.89 24.42", "Mo 1.33 4.75 24.76", "Mo 2.45 2.51 25.72", "Mo 0.92 0.31 25.85"]}, "run_times": ["search for the boundary's low forms, on the learned potential NEP89 (in LAMMPS) and the learned potential PET-MAD, 2 runs: 406 to 448 s each on 16 vCPUs (Intel Xeon).", "r²SCAN relaxation of the bulk, in our DFT code (1 atoms): 12 s on 16 vCPUs (AMD EPYC).", "r²SCAN relaxation of one form of the boundary, with single points of it and of the perfect crystal, in our DFT code, 3 runs (48 to 50 atoms): 134 to 187 s each on 16 vCPUs (AMD EPYC).", "search for the boundary's lowest vacancy and self-interstitial, on the search's potentials (144 atoms): 50 s on 16 vCPUs (Intel Xeon).", "r²SCAN relaxation of the boundary's supercell, in our DFT code, 2 runs (144 atoms): 62 to 230 s each on 16 vCPUs (AMD EPYC).", "search for the weakest cut, on the learned potential PET-MAD (48 atoms): 37 s on 16 vCPUs (AMD EPYC).", "r²SCAN relaxation and single point of the cleaved cell, in our DFT code (48 atoms): 663 s on 16 vCPUs (AMD EPYC).", "r²SCAN single points of the bicrystal and the perfect crystal, in our DFT code, 2 runs (48 atoms): 376 to 576 s each on 16 vCPUs (AMD EPYC).", "PBEsol relaxation of the bulk, in our DFT code (1 atoms): 13 s on 16 vCPUs (AMD EPYC).", "PBEsol single points of the bicrystal and the perfect crystal, in our DFT code (48 atoms): 234 s on 16 vCPUs (AMD EPYC).", "PBEsol single point of the cleaved cell, in our DFT code (48 atoms): 524 s on 16 vCPUs (AMD EPYC).", "RPBE relaxation of the bulk, in our DFT code (1 atoms): 13 s on 16 vCPUs (AMD EPYC).", "RPBE single points of the bicrystal and the perfect crystal, in our DFT code (48 atoms): 185 s on 16 vCPUs (AMD EPYC).", "RPBE single point of the cleaved cell, in our DFT code (48 atoms): 307 s on 16 vCPUs (AMD EPYC)."]}